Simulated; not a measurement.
{"formula": "AgGaS2", "space_group": "I-42d", "property": "large polarons", "method": {"name": "r²SCAN, by Fröhlich's model and Feynman's solution of it, from the band masses, the Born charges and the vibrations at Γ", "program": "dft", "known_error": "In our tests on six simple semiconductors and halides, the electrons' coupling lay within 20% of the value that follows from measurements in five (listed by Devreese, arXiv:cond-mat/0004497) and was half of it in CuCl (whose measured phonon we took from memory), and holes, edges of d or f bands and compounds of Pb, Bi or Po weren't tested."}, "notes": ["Masses are in electron masses, at the polar phonons' energy from each band edge, and α is the Fröhlich coupling. The model leaves out short-range forces, which can trap a carrier whatever its α.", "The remaining notes are on the crystal's structure and ground state.", "r²SCAN puts Cu's and Ag's filled d levels too high, so such a compound's gap is typically 0.6 to 1.1 eV too narrow, and can close."], "structure": {"cell": {"a": 5.758, "c": 10.384}, "sites": [["Ag", "4a", 0, 0, 0], ["Ga", "4b", 0, 0, 0.5], ["S", "8d", 0.2894, 0.25, 0.125]], "relaxed_in": "r²SCAN", "starting_structure": "a measured one from the Crystallography Open Database"}, "values": {"electron_frohlich_coupling": 0.404, "electron_polaron_binding_meV": 15, "electron_polaron_mass_m_e": 0.2, "hole_frohlich_coupling": 0.846, "hole_polaron_binding_meV": 33, "hole_polaron_mass_m_e": 0.97, "mean_longitudinal_polar_phonon_meV": 38}, "ground_state": {"method": "r²SCAN", "program": "dft", "energy_above_hull_meV_per_atom": 0, "magnetic_order": "none"}, "notes_on_the_results": {"notes": ["ε∞ is 6.25 and ε₀ is 9.04, and 1/ε∞ − 1/ε₀, as a mean over directions, is 0.0495. The longitudinal polar modes that screen most lie between 28 and 48 meV.", "Electrons, at Γ: the conductivity mass is 0.19, and α uses ⟨√m⟩² = 0.18. Summed over the polar modes, α is 0.40, and with a mean phonon of 38 meV the length √(ħ/2mω) is 23.5 Å. The polaron is bound by 15.5 meV, and its mass is 0.20.", "Holes, at Γ: the conductivity mass is 0.80, and α uses ⟨√m⟩² = 0.81. Summed over the polar modes, α is 0.85, and with a mean phonon of 38 meV the length √(ħ/2mω) is 11.1 Å. The polaron is bound by 32.6 meV, and its mass is 0.97. With the band's anisotropy, the coupling adds to the polaron's mass, to first order, as α = 1.08 would in a round band. By direction and band, the masses run from about 0.24 to 1.6 or more, so one mass stands for them only roughly.", "Each band within 0.12 eV of an edge is calculated out to 0.4 Å⁻¹ from it, and interpolated smoothly between the calculated directions. The conductivity mass is from the carriers' mean squared speed in those bands, by Boltzmann's weights. Their kT is set to two fifths of the phonons' energy, so that a parabolic band's current would be carried at that energy.", "For the coupling and the range of masses, a band is taken as a parabola in each direction, which understates α and the polaron's mass where it flattens further out. Where it doesn't reach the phonons' energy, the parabola is fitted where it comes nearest to that, and is rough. In the coupling, a split-off band counts by its Boltzmann factor at 300 K, or is left out if it's over 0.04 eV away and flat in some direction. A polaron's mass is the conductivity mass times the factor that Feynman's whole solution gives for the ellipsoid that best fits its band."]}, "run_times": {"this_property": ["r²SCAN DFPT Γ-point phonons, permittivity and Born charges with their ground state (8 atoms, 5×5×5 k-mesh, 6×6×6 k-mesh for the field's response in a reduced basis): 2.2 min on 16 vCPUs (Intel Xeon).", "r²SCAN single point with band energies, 2 runs (8 atoms, 75 k-points): 13 s (bands at 49 k-points) and 51 s (bands at 169 k-points) on 4 vCPUs (Intel Xeon).", "Together these used 39 vCPU-minutes."]}}